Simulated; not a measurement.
{"formula": "SrNbF7", "space_group": "P2_1/m", "property": "vacancy", "of": {"defect": "Nb vacancy", "charge": 0}, "method": {"name": "r²SCAN supercell, relaxed in a fixed cell", "program": "dft", "known_error": "In 25 pure metals the vacancy's energy was 0.3 eV from the measured one on average and up to 1.1 eV off, and five vacancies other than O's in compounds with a gap were 0.2 to 1.1 eV too low; no alloy or metallic compound was checked, and of magnetic compounds only two oxides, whose O vacancies were 0.3 and 0.9 eV too high."}, "notes": ["Only the neutral defect was calculated, though in a crystal with a gap a charged one may cost less.", "The remaining notes are on the crystal's structure and ground state.", "The gap of a halide in r²SCAN is typically 25 to 35% too narrow, by our tests."], "values": {"formation_energy_with_its_atom_put_in_its_element_eV": null, "element_as": null, "change_of_net_moment_muB": null}, "structure": {"cell": {"a": 4.872, "b": 7.216, "c": 6.716, "beta": 94.32}, "sites": [["Sr", "2e", 0.0312, 0.25, 0.3193], ["Nb", "2e", 0.4642, 0.25, 0.783], ["F", "2e", 0.1667, 0.25, 0.9546], ["F", "2e", 0.5812, 0.25, 0.5055], ["F", "2e", 0.6491, 0.25, 0.0525], ["F", "4f", 0.1908, 0.0756, 0.6418], ["F", "4f", 0.325, 0.5267, 0.2153]], "relaxed_in": "r²SCAN", "starting_structure": "a calculated one from the Open Quantum Materials Database"}, "ground_state": {"method": "r²SCAN", "program": "dft", "energy_above_hull_meV_per_atom": 0, "magnetic_order": "none"}, "notes_on_the_results": {"notes": ["Its energy isn't settled. Of the 64 atoms over 5.1 Å away, it moves 2 by more than the 0.5 Å that is allowed. The largest such move is F's 0.67 Å, so the supercell may be too small for it, or the crystal unstable. In a supercell of 108 atoms that repeats every 11.2 Å, the calculation gave 22.66 eV for the vacancy, against bcc Nb (space group Im-3m). The cell's net moment changed by 1.00 μB. A lone vacancy's energy in this crystal may be very different, so nothing here counts as a value. A learned potential (PET-OMat) gave DFT its first guess. Ten further starting structures for DFT had a new bond or two between the vacancy's anions, or one anion moved into the empty site. Those gave no clearly lower form."]}, "run_times": {"this_property": ["The learned potential PET-OMat, relaxations of a supercell with a vacancy (107 atoms, 1 defect position): 2.5 min on 16 vCPUs (Intel Xeon).", "r²SCAN relaxation in a fixed cell, 25 runs (9 k-points): from 77 s (108 atoms, 7 steps) to 9.5 min (107 atoms, spin-polarised, 27 steps) on 16 vCPUs, summing to 93 min.", "r²SCAN single point, 27 runs (107 atoms, spin-polarised): from 62 s to 4.0 min (both of those: 9 k-points) on 16 vCPUs, summing to 41 min.", "r²SCAN single point, 2 runs (18 atoms): 12 s (54 k-points) and 15 s (72 k-points) on 4 vCPUs (Intel Xeon).", "Together these used 37 vCPU-hours.", "Its runs, timed or not, include those on the perfect crystal, but not any shared ones behind its element's energy."]}}